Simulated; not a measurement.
{"material": "amorphous SiO₂/largely crystalline HfO₂ with an oxide layer of 75% Lu and 25% Ti", "family": "dipole layers between amorphous silica and largely crystalline hafnia", "design": {"dopant": "Lu", "codopant": "Ti", "share": 25}, "added_cations_1e14_per_cm2": {"Lu": 5.44, "Ti": 1.81}, "method": "Learned potentials made this structure. NEP89 quenched the two films, and PET-MAD relaxed them, and then, with every mass set to 25 u, melted the middle of the stack at 5000 K, held it at 3200 K for 4.5 ps, cooled it to 1400 K in 9 ps and then to 100 K, and relaxed it. r²SCAN at 500 eV (PAW, Γ point, dipole correction) then relaxed it for up to 12 steps, towards 0.12 eV/Å. Atoms tagged 0 stayed where the potentials put them, and those tagged 2 moved as one body. The undoped stacks' and crystalline oxides' values were calculated beforehand in the DFT code, with the same PAW files. A threshold shift is the vacuum step of a blank, which is the same stack with a layer of HfO₂, less this stack's.", "check_against_measurements": "This method missed its check: for six elements, differences between mean shifts were 0.32 V off, where 0.25 was allowed and predicting no change gives 0.44. That supports a large change's direction, and not its size. The other quantities are unchecked. No measured shift was compared for Lu. Measured with Ti alone, in other stacks: about +0.25 V for 1 nm of its oxide (Maeng et al., Applied Physics Letters 96, 082905, 2010).", "limits": "There is no silicon channel, gate metal or fixed charge, and the layer was put at the interface by hand. The potentials have no explicit long-range electrostatics. PET-MAD's energies favour large dipoles more than r²SCAN's do, so it probably exaggerates differences between layers. The slab's free faces can set its gap. The melt's height is fixed by an assumed volume for each oxide, which the added thickness mostly repeats.", "note": "This is one small glass. Its step scatters from glass to glass by 0.6 to 1.2 V, depending on the layer, so only the mean of many is a prediction. A state's shares are as the DFT code divides it among the atoms, and another division would give other shares.", "zero_of_the_shifts": "The blank only adds HfO₂ to HfO₂, which should shift nothing, yet its vacuum step lies 0.26 ± 0.05 V from that of the stack with no layer, for an unknown cause. So the zero of these shifts is unsure by about that much, and those from the blank were mostly more negative than the measured ones. This layer's mean shift is negative from the blank and positive from the stack with no layer, so the calculation doesn't show which way it moves a threshold.", "threshold_shift_of_all_cells_V": {"mean": -0.221, "standard_error": 0.071, "cells": 128, "mean_from_the_stack_with_no_layer": 0.044}, "r2SCAN": {"vacuum_step_hafnia_less_silica_eV": -1.026, "slab_gap_eV": 3.512, "highest_filled_state_shares": {"O": 0.94, "Si": 0.0, "Hf": 0.05, "Lu": 0.01, "Ti": 0.0}, "lowest_empty_state_shares": {"O": 0.2, "Si": 0.01, "Hf": 0.02, "Lu": 0.02, "Ti": 0.75}, "threshold_shift_V": 0.05, "largest_force_left_eV_per_angstrom": 0.053, "dopants": {"Lu": {"effective_coordination_number": 5.35, "oxygen_bond_angstrom": 2.216, "share_of_its_oxygens_on_Si": 0.5, "share_of_its_oxygens_on_Hf": 0.54}, "Ti": {"effective_coordination_number": 4.73, "oxygen_bond_angstrom": 1.899, "share_of_its_oxygens_on_Si": 0.6, "share_of_its_oxygens_on_Hf": 0.3}}, "Si_O_Si_bridges": 41, "oxygens_on_one_Si": 14, "O_O_bonds": 0}, "structure_from_the_learned_potentials": {"cell_angstrom": [10.5, 10.5, 29.0], "elements": "O O O O O O Si O Si Si Si O O O O O Si Si Si O O O O O O Si Si Si O O O Si O O O O Si O O O O Si O O O O Si Si O O Si Si O O Si O O O O O Si Si Si Si O O O Si O O O Si O O Hf O O Hf O Hf O O O Hf O Hf O O O O Hf O Hf Hf Hf Hf O O O O O O Hf O O O Hf O Hf O O O O Hf O O Hf Hf O O O Hf O O Hf O Hf O O O Hf Hf O O O Hf Hf O O O O Hf O O Lu Lu Ti Lu O O O O Lu Lu O O O O O O O O O Lu Ti", "tags": "101110011011010001010010011000100001011110010000100011110011111001010101211122122221221112212111211211222111121122221212211221122111221221112221111111111111111111111", "positions_angstrom": [[7.786, 10.416, 9.649], [5.072, 6.774, 6.43], [5.157, 6.465, 10.084], [7.995, 2.648, 9.851], [2.848, 5.783, 10.902], [7.881, 7.636, 6.092], [1.552, 8.604, 6.435], [9.511, 8.195, 16.357], [4.007, 5.345, 9.829], [4.148, 9.952, 6.268], [8.347, 7.271, 15.66], [1.467, 8.069, 11.811], [2.979, 3.093, 6.337], [3.941, 2.766, 14.543], [3.766, 5.393, 8.159], [9.77, 1.144, 8.524], [4.413, 2.364, 6.568], [5.835, 8.105, 14.601], [8.202, 1.289, 8.928], [4.404, 3.82, 10.298], [1.189, 4.68, 7.919], [5.832, 3.13, 6.26], [0.948, 6.737, 14.832], [2.469, 7.542, 7.3], [9.342, 5.638, 5.371], [1.439, 6.496, 11.333], [1.054, 0.107, 13.934], [9.357, 4.074, 5.818], [6.7, 7.83, 8.284], [0.802, 9.751, 7.298], [0.821, 6.711, 9.845], [0.252, 5.694, 8.78], [4.373, 0.968, 5.72], [9.897, 6.681, 7.779], [2.63, 5.498, 5.836], [7.458, 5.587, 9.507], [3.447, 0.871, 8.722], [0.865, 0.03, 12.332], [0.837, 9.839, 9.841], [7.512, 0.028, 12.171], [7.856, 4.248, 11.68], [7.42, 2.819, 6.54], [1.883, 1.278, 8.538], [5.534, 2.145, 12.146], [0.444, 3.66, 5.73], [4.423, 2.023, 8.157], [1.805, 4.212, 6.462], [0.62, 0.262, 8.538], [4.994, 9.406, 14.146], [3.784, 10.035, 7.86], [9.432, 7.019, 6.239], [6.34, 7.835, 6.706], [2.128, 9.525, 14.573], [9.81, 4.642, 9.656], [6.631, 6.988, 9.672], [2.919, 2.671, 12.2], [8.34, 2.939, 5.132], [7.462, 1.465, 7.473], [1.509, 8.586, 16.966], [3.839, 1.09, 10.318], [4.204, 2.45, 11.202], [8.294, 4.322, 10.112], [2.515, 2.832, 13.776], [3.541, 6.37, 6.885], [8.438, 3.956, 7.216], [7.14, 8.072, 10.786], [2.795, 9.296, 5.562], [7.936, 9.494, 11.024], [5.598, 9.187, 6.142], [9.45, 8.967, 11.329], [0.24, 7.899, 5.696], [0.527, 9.309, 11.32], [7.809, 3.131, 21.85], [10.212, 9.998, 14.64], [2.854, 6.673, 19.725], [9.692, 6.636, 18.525], [7.808, 10.132, 21.85], [3.97, 1.377, 22.347], [0.929, 10.5, 18.875], [1.305, 6.626, 23.442], [7.852, 1.379, 23.807], [10.337, 6.628, 22.048], [10.336, 3.128, 22.05], [7.411, 3.265, 19.58], [2.599, 4.877, 23.818], [1.305, 3.126, 23.443], [9.206, 3.803, 13.933], [1.407, 8.139, 19.731], [9.057, 10.017, 18.142], [7.852, 4.878, 23.805], [6.559, 3.126, 23.437], [8.862, 3.251, 18.215], [9.222, 4.877, 22.334], [2.768, 3.3, 19.561], [5.031, 3.436, 16.193], [7.556, 10.04, 19.552], [0.159, 1.377, 23.863], [6.665, 5.204, 19.151], [6.45, 2.784, 17.525], [5.412, 1.376, 23.868], [3.832, 2.849, 17.94], [3.859, 8.428, 20.353], [1.305, 10.126, 23.443], [0.158, 4.878, 23.864], [2.558, 6.63, 21.861], [4.767, 5.211, 16.696], [10.359, 4.715, 18.299], [9.023, 4.764, 20.201], [5.101, 1.165, 18.227], [10.335, 10.126, 22.051], [9.536, 1.494, 16.501], [3.535, 1.382, 20.127], [5.083, 10.126, 22.055], [6.559, 6.625, 23.436], [2.6, 1.38, 23.819], [5.412, 8.375, 23.868], [5.652, 6.625, 17.707], [9.222, 1.377, 22.335], [4.741, 0.904, 16.139], [2.557, 3.131, 21.86], [7.81, 6.63, 21.85], [8.054, 6.631, 19.78], [3.837, 7.196, 18.159], [2.6, 8.379, 23.816], [3.971, 8.376, 22.345], [9.042, 8.501, 20.194], [10.465, 8.55, 18.432], [5.412, 4.876, 23.868], [7.851, 8.378, 23.804], [8.898, 1.32, 20.087], [2.633, 9.943, 19.799], [10.06, 1.416, 18.441], [0.158, 8.375, 23.865], [5.083, 3.126, 22.055], [7.477, 6.423, 16.681], [6.559, 10.125, 23.437], [9.223, 8.376, 22.334], [0.899, 2.845, 18.893], [3.783, 10.118, 18.194], [6.67, 10.405, 17.753], [5.084, 6.626, 22.053], [3.97, 4.876, 22.346], [2.557, 10.133, 21.86], [3.85, 4.88, 20.25], [8.445, 3.252, 15.942], [3.652, 9.387, 16.234], [0.142, 5.099, 14.162], [8.274, 10.377, 16.008], [10.164, 4.635, 16.339], [1.579, 1.58, 14.256], [6.378, 1.426, 19.828], [0.533, 5.662, 12.375], [7.708, 2.12, 12.526], [5.32, 0.963, 14.102], [5.95, 6.836, 13.668], [6.571, 3.897, 14.885], [7.367, 1.343, 14.579], [6.728, 8.005, 19.113], [5.177, 7.892, 16.09], [7.415, 8.525, 15.027], [8.874, 6.406, 14.409], [1.691, 5.185, 18.945], [1.674, 4.12, 14.202], [7.324, 5.275, 13.492], [0.72, 8.372, 15.356]]}, "structure_after_r2SCAN": {"cell_angstrom": [10.5, 10.5, 29.0], "elements": "O O O O O O Si O Si Si Si O O O O O Si Si Si O O O O O O Si Si Si O O O Si O O O O Si O O O O Si O O O O Si Si O O Si Si O O Si O O O O O Si Si Si Si O O O Si O O O Si O O Hf O O Hf O Hf O O O Hf O Hf O O O O Hf O Hf Hf Hf Hf O O O O O O Hf O O O Hf O Hf O O O O Hf O O Hf Hf O O O Hf O O Hf O Hf O O O Hf Hf O O O Hf Hf O O O O Hf O O Lu Lu Ti Lu O O O O Lu Lu O O O O O O O O O Lu Ti", "tags": "101110011011010001010010011000100001011110010000100011110011111001010101211122122221221112212111211211222111121122221212211221122111221221112221111111111111111111111", "positions_angstrom": [[7.795, 10.406, 9.624], [5.072, 6.774, 6.43], [5.172, 6.481, 10.079], [8.007, 2.664, 9.808], [2.878, 5.767, 10.892], [7.881, 7.636, 6.092], [1.552, 8.604, 6.435], [9.647, 8.226, 16.186], [4.034, 5.349, 9.818], [4.148, 9.952, 6.268], [8.483, 7.322, 15.483], [1.484, 8.051, 11.792], [2.979, 3.093, 6.337], [4.046, 2.838, 14.426], [3.766, 5.393, 8.159], [9.77, 1.144, 8.524], [4.413, 2.364, 6.568], [5.978, 8.182, 14.42], [8.202, 1.289, 8.928], [4.472, 3.828, 10.238], [1.189, 4.68, 7.919], [5.832, 3.13, 6.26], [1.069, 6.727, 14.711], [2.469, 7.542, 7.3], [9.342, 5.638, 5.371], [1.465, 6.479, 11.307], [1.208, 0.112, 13.828], [9.357, 4.074, 5.818], [6.7, 7.83, 8.284], [0.802, 9.751, 7.298], [0.861, 6.71, 9.814], [0.252, 5.694, 8.78], [4.373, 0.968, 5.72], [9.897, 6.681, 7.779], [2.63, 5.498, 5.836], [7.47, 5.614, 9.46], [3.447, 0.871, 8.722], [0.962, 0.05, 12.234], [0.858, 9.796, 9.797], [7.6, 0.093, 12.137], [7.874, 4.273, 11.605], [7.42, 2.819, 6.54], [1.883, 1.278, 8.538], [5.619, 2.186, 12.056], [0.444, 3.66, 5.73], [4.423, 2.023, 8.157], [1.805, 4.212, 6.462], [0.62, 0.262, 8.538], [5.128, 9.467, 13.964], [3.784, 10.035, 7.86], [9.432, 7.019, 6.239], [6.34, 7.835, 6.706], [2.279, 9.512, 14.425], [9.82, 4.64, 9.64], [6.641, 7.009, 9.676], [2.979, 2.699, 12.107], [8.34, 2.939, 5.132], [7.462, 1.465, 7.473], [1.663, 8.602, 16.823], [3.885, 1.078, 10.3], [4.28, 2.46, 11.142], [8.294, 4.337, 10.047], [2.614, 2.858, 13.684], [3.541, 6.37, 6.885], [8.438, 3.956, 7.216], [7.159, 8.095, 10.782], [2.795, 9.296, 5.562], [7.971, 9.514, 11.013], [5.598, 9.187, 6.142], [9.482, 8.974, 11.312], [0.24, 7.899, 5.696], [0.565, 9.293, 11.285], [7.987, 3.245, 21.653], [10.368, 10.022, 14.539], [3.007, 6.783, 19.523], [9.865, 6.723, 18.343], [7.987, 10.246, 21.653], [4.148, 1.491, 22.15], [1.117, 10.592, 18.658], [1.483, 6.74, 23.245], [8.031, 1.493, 23.61], [10.515, 6.742, 21.851], [10.514, 3.242, 21.853], [7.58, 3.354, 19.408], [2.778, 4.991, 23.621], [1.484, 3.24, 23.246], [9.276, 3.777, 13.799], [1.568, 8.248, 19.577], [9.238, 10.101, 17.962], [8.03, 4.992, 23.608], [6.738, 3.24, 23.24], [9.02, 3.321, 18.041], [9.401, 4.991, 22.137], [2.921, 3.415, 19.376], [5.127, 3.549, 16.038], [7.735, 10.144, 19.366], [0.337, 1.49, 23.666], [6.83, 5.299, 18.984], [6.588, 2.901, 17.343], [5.591, 1.49, 23.671], [3.974, 2.946, 17.764], [4.028, 8.528, 20.16], [1.484, 10.24, 23.246], [0.336, 4.992, 23.667], [2.737, 6.744, 21.664], [4.879, 5.324, 16.525], [10.512, 4.798, 18.12], [9.205, 4.866, 20.002], [5.256, 1.261, 18.053], [10.513, 10.24, 21.854], [9.698, 1.568, 16.322], [3.709, 1.496, 19.94], [5.262, 10.24, 21.858], [6.737, 6.739, 23.239], [2.778, 1.494, 23.622], [5.59, 8.489, 23.671], [5.796, 6.715, 17.543], [9.401, 1.491, 22.138], [4.853, 0.946, 16.003], [2.736, 3.245, 21.662], [7.988, 6.744, 21.652], [8.226, 6.728, 19.585], [3.976, 7.341, 17.946], [2.778, 8.493, 23.619], [4.15, 8.49, 22.148], [9.212, 8.597, 20.009], [10.632, 8.634, 18.271], [5.59, 4.99, 23.67], [8.03, 8.492, 23.607], [9.091, 1.42, 19.904], [2.798, 10.047, 19.618], [10.244, 1.501, 18.247], [0.336, 8.489, 23.668], [5.262, 3.24, 21.858], [7.605, 6.482, 16.507], [6.738, 10.239, 23.24], [9.401, 8.49, 22.137], [1.058, 2.953, 18.704], [3.974, 10.196, 18.049], [6.859, 10.528, 17.576], [5.262, 6.74, 21.856], [4.148, 4.99, 22.149], [2.736, 10.246, 21.663], [4.014, 5.001, 20.044], [8.504, 3.273, 15.827], [3.79, 9.393, 16.128], [0.193, 5.073, 14.105], [8.461, 10.417, 15.847], [10.258, 4.705, 16.154], [1.745, 1.57, 14.184], [6.552, 1.53, 19.652], [0.541, 5.628, 12.301], [7.852, 2.202, 12.504], [5.448, 1.013, 13.995], [6.026, 6.898, 13.505], [6.653, 3.934, 14.714], [7.498, 1.403, 14.517], [6.908, 8.104, 18.91], [5.371, 7.977, 15.927], [7.572, 8.574, 14.816], [8.987, 6.428, 14.245], [1.851, 5.291, 18.737], [1.741, 4.115, 14.113], [7.384, 5.341, 13.369], [0.874, 8.361, 15.214]]}, "run_times": ["melt and quench of 2 cells with the learned potential PET-MAD, 64 runs (165 atoms): 2,186 to 5,502 s each on 4 vCPUs (AMD EPYC, Intel Xeon).", "r²SCAN relaxation, 128 runs (165 atoms): 105 to 862 s each on 16 vCPUs (AMD EPYC, Intel Xeon).", "HSE06 single point, 4 runs (165 atoms): 472 to 562 s each on 16 vCPUs (AMD EPYC)."]}